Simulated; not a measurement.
{"step": "SiH3N(CH3)2* → SiH2N(CH3)2* + H*", "face": "NiSi(010)", "about": "Part of a network of reactions for the thermal atomic layer deposition of NiSi on itself. The slab was cut from the crystal at rev-vdW-DF2's lattice (a = 5.156, b = 3.364, c = 5.600 Å), and is 6.7 Å thick, with its lowest 40% of atoms held and Ni and Si outermost. In rev-vdW-DF2 its surface energy is 16% above that of the lowest face that was tried, (111), at chemical potentials midway between those of the film's equilibria with its two neighbouring solids. In rev-vdW-DF2's tests of this slab with Cl, CO and an adatom, a finer k-mesh than the energies' moved an energy of adsorption by up to 0.01 eV (0.9%), a wider cell (where the site was the same) by 0.05 eV (3.9%), and more held layers by 0.03 eV (2.3%), where the percentages are of those energies' mean size. Large adsorbates in the wide cell also shift the top atoms sideways, by up to 0.5 Å, which those tests don't cover. ", "method": "Plane-wave PAW DFT in our DFT code. rev-vdW-DF2 made the structures and vibrations, from starts that learned potentials proposed, and r²SCAN+rVV10, optB88-vdW and RPBE are single points on those structures. optB88-vdW is close kin to rev-vdW-DF2, so their agreement shows little, and RPBE has no dispersion, so it binds large fragments too weakly. A star marks what is adsorbed. Each fragment is alone in its cell on a clean face, where a film that grows is crowded and rough. Energies are electronic, with no zero-point energy unless they say so. The slab is Ni40Si40, with its lowest 32 atoms held, in a cell of 1.16 nm² by 22.5 Å, with a dipole correction. Its k-mesh is 2×2 shifted for structures and 3×3 shifted for energies, which are extrapolated from a Gaussian smearing of 0.2 eV. Each energy had a search for lower electronic states. rev-vdW-DF2's also tested for a magnet, and the other methods have spin only where it found one. Wavenumbers are with the slab held still, so by the reduced mass the stretch of a bond to one of its atoms is too low, by up to about half where that atom is much the lighter. Reactants and products are each at their lowest found, and apart, from runs that aren't among those timed here. For a metal complex that any cycle doses, a whole silane, H2, O2, O3 and N2O, that is only among the forms in which it lands from the gas. Free molecules and solids were relaxed in rev-vdW-DF2 too, in cells and meshes of their own, and each method has one cutoff for them and the slab. Atoms count as bonded within 1.22 times the sum of their covalent radii plus 0.1 Å, and hollows of different stacking aren't told apart.", "search": "The learned potential PET-MAD began 18 scans and 40 guesses with the bonds half made, and refined the lowest, which it also tried at 24 other places. Another learned potential climbed from 32 copies of the lowest tops. DFT tried 3 of the lowest paths, and a lower one may exist. Moves between sites and conformers are taken to be faster than the step. One calculator jumped between all these structures, which is the likely cause of any warning on its trajectory's energy.", "known_errors": ["Against 15 barriers of small molecules on Ru, Rh, Ir and NiAl, derived from measurements (three are those of functionals that match molecular beams, one of them RPBE), the mean absolute error was 0.41 eV (46% of the mean size) in rev-vdW-DF2, 0.50 (55%) in r²SCAN+rVV10, 0.35 (39%) in optB88-vdW and 0.16 (18%) in RPBE. On average rev-vdW-DF2 put the 7 from the gas 0.56 eV (77%) too low, the 5 splittings on the surface 0.29 eV (31%) too low and the 3 recombinations 0.28 eV (22%) too high. In rev-vdW-DF2, 29 differences between them of over 0.2 eV (0.87 on average) were 58% off, and 86% had the right sign. So rev-vdW-DF2 missed our pass mark (0.2 eV and 25%, with differences under 50% off and 85% right in sign). RPBE met it. Trends between faces are barely tested. No measured case had a halogen, a precursor or a large ligand, or was on Mo or a silicide.", "A random 162 steps were searched again on PET-MAD alone, about three times as hard and from another seed. In rev-vdW-DF2 its top was over 0.1 eV lower (about 14% of a typical barrier) in 24, and that much higher in 11. Only 10 of the lower ones were converged saddles that lead to the products, and those were at most 0.5 eV lower.", "As a test of the program alone, VASP made r²SCAN+rVV10 single points on the same structures for 1099 steps of smaller fragments without spin. Its barriers differed from our DFT code's by a mean 0.004 eV (0.6% of their mean size), and by at most 0.03."], "outcome": "The top is a saddle that was converged on DFT's forces, with a negative curvature along its mode. DFT relaxations from its two sides gave the structures before and after it. Those could stop at 0.05 eV/Å, so either may be a shelf and no true minimum.", "top_above_the_reactants_eV": {"rev-vdW-DF2": 0.03, "r²SCAN+rVV10": 0.04, "optB88-vdW": 0.04, "RPBE": 0.08, "range": "0.05 eV, of values near zero (0.01 eV without RPBE)"}, "top_above_the_free_molecule_eV": {"rev-vdW-DF2": -1.68, "r²SCAN+rVV10": -2.01, "optB88-vdW": -1.51, "RPBE": -0.33, "range": "1.68 eV, 122% of their mean size (0.50 eV without RPBE)", "signs": "agree"}, "reaction_energy_eV": {"rev-vdW-DF2": -0.72, "r²SCAN+rVV10": -0.83, "optB88-vdW": -0.73, "RPBE": -0.72, "range": "0.11 eV, 15% of their mean size (0.11 eV without RPBE)", "signs": "agree"}, "rates": {"about": "By transition-state theory, at kT/h over the highest in free energy of the top and the two sides, with no tunnelling, diffusion or count of equivalent paths. Where two fragments meet, a constant is per site, and is to be multiplied by both coverages. The adsorbate's atoms vibrate harmonically on a rigid slab, with imaginary modes and those under 50 cm⁻¹ raised to that, which understates the entropy of what is loosely bound.", "°C": [200, 300, 400], "forward": {"rev-vdW-DF2_zero_point_change_to_the_top_eV": -0.04, "rev-vdW-DF2_prefactor_over_the_top_at_300_°C_per_s": "9.7e+12", "log10_rate_constant_per_s": {"rev-vdW-DF2": [13.0, 13.1, 13.1], "r²SCAN+rVV10": [13.0, 13.0, 13.1], "optB88-vdW": [13.0, 13.0, 13.1], "RPBE": [12.6, 12.7, 12.8], "range": [0.4, 0.4, 0.3], "range_without_RPBE": [0.0, 0.1, 0.0]}}, "backward": {"rev-vdW-DF2_zero_point_change_to_the_top_eV": -0.06, "rev-vdW-DF2_prefactor_over_the_top_at_300_°C_per_s": "1.1e+13", "log10_rate_constant_per_s": {"rev-vdW-DF2": [5.6, 7.0, 8.0], "r²SCAN+rVV10": [4.3, 5.9, 7.0], "optB88-vdW": [5.4, 6.8, 7.8], "RPBE": [5.2, 6.6, 7.6], "range": [1.3, 1.1, 1.0], "range_without_RPBE": [1.3, 1.1, 1.0]}}, "from_the_gas": {"about": "Of an ideal gas that is trapped at every collision, and then either leaves or takes this step, on 15 sites a nm².", "collisions_per_site_and_s_at_10_Pa": [9300.0, 8500.0, 7800.0], "log10_chance_per_collision": {"rev-vdW-DF2": [0.0, 0.0, 0.0], "r²SCAN+rVV10": [0.0, 0.0, 0.0], "optB88-vdW": [0.0, 0.0, 0.0], "RPBE": [-2.5, -3.0, -3.4], "range": [2.5, 3.0, 3.4], "range_without_RPBE": [0.0, 0.0, 0.0]}}}, "in_rev-vdW-DF2": {"apart": {"SiH3N(CH3)2*": "N to 1 Si; Si to 2 Ni and 1 Si; H to 1 Ni (×2)", "SiH2N(CH3)2*": "N to 1 Si; Si to 2 Ni and 1 Si; H to 1 Ni", "H*": "H to 1 Si"}, "along_the_path": {"before": {"eV_against_the_top_on_the_structures_mesh": -0.03, "parting_Si10–H12_Å": 1.86, "bonded": "N to 1 Si; Si to 2 Ni and 1 Si; H to 1 Ni (×2)"}, "top": {"eV_against_the_top_on_the_structures_mesh": 0.0, "parting_Si10–H12_Å": 2.42, "bonded": "N to 1 Si; Si to 2 Ni and 1 Si; H to 1 Ni (×2)"}, "after": {"eV_against_the_top_on_the_structures_mesh": -0.37, "parting_Si10–H12_Å": 3.05, "bonded": "N to 1 Si; Si to 2 Ni and 1 Si; H to 2 Ni; H to 1 Ni"}}, "at_the_top": {"bonds_to_the_slab_Å": {"N5–Si(s)": [1.94], "Si10–Ni(s)": [2.38, 2.47], "Si10–Si(s)": [2.4], "H12–Ni(s)": [1.53], "H13–Ni(s)": [1.61]}, "own_bonds_Å": {"C1–N5": 1.49, "N5–C6": 1.49, "N5–Si10": 1.97, "Si10–H11": 1.5, "Si10–H13": 1.68}, "bader_charge_e": -0.4, "bader_charges_e": {"C1": 0.28, "N5": -1.47, "C6": 0.26, "Si10": 1.72}, "work_function_eV": {"clean": 5.01, "with_it": 4.25}, "d_band_centre_of_the_bonded_atoms_when_clean_eV": -1.77, "largest_move_of_a_slab_atom_Å": 0.23, "wavenumbers_cm-1": "191i 110 136 170 204 220 233 258 282 318 342 357 476 491 557 673 776 857 991 1068 1081 1140 1178 1183 1373 1402 1408 1420 1432 1437 1491 1721 2119 2914 2922 2985 2996 2997 3004", "structure_Å": "C1 0.00 0.00 2.56; H2 -0.41 0.14 3.58; H3 -0.58 -0.79 2.05; H4 1.05 -0.32 2.62; N5 -0.09 1.28 1.81; C6 0.68 2.30 2.58; H7 1.74 1.99 2.65; H8 0.26 2.39 3.60; H9 0.63 3.28 2.08; Si10 -1.92 1.95 1.58; H11 -2.17 2.33 3.00; H12 -3.92 3.33 1.47; H13 -2.56 0.40 1.70; Si(s) 0.65 1.19 0.02; Si(s) -1.40 3.73 0.06; Ni(s) -3.63 2.86 0.04; Ni(s) -2.91 0.34 0.13"}}, "run_times": ["a search for a fragment's poses with the learned potential PET-MAD (93 atoms): 913 s on 16 vCPUs (Intel Xeon).", "a search for a step's saddles with the learned potential PET-MAD (93 atoms): 725 s on 16 vCPUs (Intel Xeon).", "rev-vdW-DF2 search for a saddle and its ends in our DFT code, with the learned potential PET-MAD choosing the steps, 2 runs (93 atoms): 537 to 1,377 s each on 16 vCPUs (Intel Xeon).", "rev-vdW-DF2 relaxation of a slab in our DFT code (80 atoms): 40 s on 16 vCPUs (Intel Xeon).", "rev-vdW-DF2 single point on a slab in our DFT code, with a search for lower electronic states, 3 runs (80 to 93 atoms): 25 to 355 s each on 16 vCPUs (AMD EPYC, Intel Xeon).", "r²SCAN+rVV10 single point on a slab in our DFT code, with a search for lower electronic states, 2 runs (80 to 93 atoms): 243 to 256 s each on 16 vCPUs (Intel Xeon).", "optB88-vdW single point on a slab in our DFT code, with a search for lower electronic states, 2 runs (80 to 93 atoms): 48 to 59 s each on 16 vCPUs (Intel Xeon).", "RPBE single point on a slab in our DFT code, with a search for lower electronic states, 2 runs (80 to 93 atoms): 28 to 82 s each on 16 vCPUs (AMD EPYC, Intel Xeon).", "searches for saddles and their ends with a learned potential, and not DFT (93 atoms): 29 s on one shared H100.", "rev-vdW-DF2 force constants of an adsorbate by finite differences in our DFT code, 3 runs (93 atoms): 306 to 620 s each on 16 vCPUs (AMD EPYC, Intel Xeon)."]}